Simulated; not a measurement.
{"formula": "KAg2SbBr8", "space_group": "P-1", "property": "orbital make-up of the electronic states", "method": {"name": "r²SCAN+rVV10, with Löwdin's projections of the states", "program": "our DFT code", "known_error": "In our tests on 61 crystals, our DFT code and VASP agreed within 0.05 eV on a centre and 1 point on a share nine times in ten, but another choice of orbitals often changes a share by 10 to 60% of itself, and typically moves a centre by 0.1 eV, or by 0.3 for an early metal's d and 0.7 for a metal's p."}, "notes": ["Our DFT code projects the states on free atoms' orbitals, made orthogonal by Löwdin's method, and our own script averages over energy, so counts and shares are approximate.", "A shell's centre is the mean energy of the middle 80% of its filled states, over all its element's atoms, and its marks are the means around their 10% and 90% points. Its count includes its share of the bonds, so a formally empty shell has one too.", "Energies are from the Fermi level, and states are counted down to −12 eV, or −17 for K 3p, Sb 5s, Sb 5p and Br 4p. A shell may have gaps between its marks, so its centre is a mean and needn't be a level. Weight in a distant band can pull a mark far out, and the centre too.", "Densities of states are of both spins, and are converged to about 5%, except beside narrow peaks and in dips. Those at the Fermi level are averaged over about 0.1 eV, so beside a steep edge they take in its tail.", "The empty d shell of K isn't projected on, though those of Ca, Sr and Ba are. So the other atoms' figures take in part of that weight, and can read up to about a fifth higher than they would beside one of those three.", "The rest of the states lies in shells that aren't named, such as most elements' outer s, or in no orbital, as between the atoms. Most metals' empty p shells aren't projected on, so their neighbours' counts and shares take in part of that weight.", "These states are calculated without spin–orbit coupling, which would split Br 4p and Sb 5p."], "caution": "The crystal's structure or ground state is in some doubt; see the notes after the results.", "structure": {"cell": {"a": 6.675, "b": 6.896, "c": 8.79, "alpha": 95.79, "beta": 113.58, "gamma": 91.44}, "sites": [["K", "1a", 0, 0, 0], ["Ag", "2i", 0.3144, 0.3709, 0.78], ["Sb", "1f", 0.5, 0, 0.5], ["Br", "2i", 0.1127, 0.7961, 0.3448], ["Br", "2i", 0.2598, 0.507, 0.0409], ["Br", "2i", 0.2747, 0.3255, 0.4682], ["Br", "2i", 0.4633, -0.0412, 0.7908]], "relaxed_in": "r²SCAN+rVV10", "starting_structure": "a calculated one from the Alexandria database"}, "values": {"filled_shells": {"K 3p": {"electrons_per_atom": 6.0, "centre_eV": -13.16, "lower_mark_eV": -13.2, "upper_mark_eV": -13.1}, "Ag 4d": {"electrons_per_atom": 9.8, "centre_eV": -3.22, "lower_mark_eV": -4.5, "upper_mark_eV": -1.5}, "Sb 5s": {"electrons_per_atom": 1.7, "centre_eV": -9.22, "lower_mark_eV": -14.4, "upper_mark_eV": -2.3}, "Sb 5p": {"electrons_per_atom": 2.3, "centre_eV": null, "lower_mark_eV": null, "upper_mark_eV": -2.9}, "Br 4p": {"electrons_per_atom": 5.4, "centre_eV": -2.46, "lower_mark_eV": -4.6, "upper_mark_eV": -1.0}}, "states_at_the_fermi_level_per_eV_per_atom": 0.32, "mean_states_per_eV_per_atom_in_ranges_from_the_fermi_level": {"−1.5 to 0 eV": 0.72, "−0.3 to 0 eV": 0.24, "0 to 0.3 eV": 0.39, "0 to 1.5 eV": 0.11}, "shares_at_the_fermi_level_percent": {"Br 4p": 73, "Ag 4d": 14, "Sb 5s": 10, "Sb 5p": 1, "the rest": 2}, "states_at_the_fermi_level_per_eV_per_atom_of_its_element": {"Ag 4d": 0.27, "Sb 5s": 0.4, "Sb 5p": 0.035, "Br 4p": 0.35}}, "ground_state": {"method": "r²SCAN+rVV10", "program": "our DFT code", "energy_above_hull_meV_per_atom": 62, "magnetic_order": "none"}, "notes_on_the_results": {"notes": ["Part of Sb 5p lies far down, among the s bands, which pull its lower mark down to −15.0 eV, and can pull its centre too, which comes out at −5.87 eV, so neither is given as a value.", "Within 1.5 eV of the Fermi level the density of states, per eV and atom and averaged over about 0.1 eV, is highest (1.54) at the lower end of that range. Within 1.5 eV of the Fermi level it is lowest (0.000) at the upper end of that range.", "The remaining notes are on the crystal's structure and ground state.", "The crystal's relaxation moved far from the starting structure.", "In our runs, under 1% of the halogen-rich crystals that began from a measured structure were metals without moments. So the real crystal may distort, split its valences or take moments, and have a gap, though HSE06 seldom opened one in such a metal's own structure."]}, "run_times": {"this_property": ["Our DFT code, r²SCAN+rVV10 single point with density of states (12 atoms, 150 k-points, 990-point k-mesh for the density of states): 79 s on 16 vCPUs (Intel Xeon)."]}}